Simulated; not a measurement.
{"formula": "Gd5Ru2O12", "space_group": "C2/m", "property": "band gap and magnetic moments under pressure", "method": {"name": "r²SCAN, from cells of slightly less and more volume with the shape and atoms relaxed, at 0 K", "program": "dft", "known_error": "In our tests of r²SCAN on nine mostly stiff crystals without moments, the gap's dE/d ln V was on average 1.0 eV from the measured one and its dE/dP 7 meV per GPa, though a soft crystal's error per GPa can be many times that, and those tests say nothing of a magnet's slopes."}, "notes": ["The remaining notes are on the crystal's structure and ground state.", "r²SCAN can choose the wrong magnetic order, or give one to a crystal that really has none."], "caution": "Some of these results are doubtful; see the notes after them.", "structure": {"cell": {"a": 12.471, "b": 5.847, "c": 7.428, "beta": 107.47}, "sites": [["Gd", "2a", 0, 0, 0], ["Gd", "4i", 0.304, 0, 0.1412], ["Gd", "4i", 0.3097, 0, 0.6697], ["Ru", "4h", 0, 0.2356, 0.5], ["O", "4i", 0.0003, 0, 0.6901], ["O", "4i", 0.4996, 0, 0.3228], ["O", "8j", 0.1538, 0.2507, 0.0756], ["O", "8j", 0.162, 0.2564, 0.5811]], "relaxed_in": "r²SCAN", "starting_structure": "a calculated one from the Open Quantum Materials Database"}, "values": {"gap_slope_with_pressure_meV_per_GPa": 4.5, "gap_slope_with_log_volume_eV": -0.73, "least_direct_gap_slope_with_log_volume_eV": -0.74, "log_moment_slope_with_log_volume": 0.04, "hydrostatic_bulk_modulus_GPa": 161}, "ground_state": {"method": "r²SCAN", "program": "dft", "energy_above_hull_meV_per_atom": 0, "band_gap_eV": 1.2, "magnetic_order": "antiferromagnetic"}, "notes_on_the_results": {"notes": ["With 2% less and more volume (steps of 0.02 in ln V), and the shape and atoms relaxed, in the same magnetic order, the pressure changes by +3.37 and −3.09 GPa, which is a bulk modulus of 161 GPa. Each 1% of volume changes a by 0.29%, b by 0.35% and c by 0.36%, and the angles too.", "The r²SCAN gap changes by +14 meV when squeezed and by −15 meV when stretched, so dE/d ln V is −0.73 eV and dE/dP is 4.5 meV per GPa.", "The gap stays direct, so the least direct gap has nearly the same slope.", "The integral of the spin density's size, which is 2.10 μB per atom, changes by −0.09% when squeezed and by +0.08% when stretched, so d ln m/d ln V is 0.04.", "A slope of under 1 eV in the volume is within the method's error, so even its sign is unsure.", "The remaining notes are on the crystal's structure and ground state.", "Without a U, the gap in r²SCAN of a compound with moments on an open d shell can be several times too narrow.", "The ground state leaves out spin–orbit coupling, which is strong on Ru, and can change or remove the moments, and with them the order and any gap."]}, "run_times": {"this_property": ["r²SCAN relaxation in a fixed cell, 11 runs (38 atoms, 80 k-points, spin-polarised): from 3.4 min (5 steps) to 20 min (7 steps) on 16 vCPUs, summing to 1.9 h.", "r²SCAN single point with band energies, 3 runs (38 atoms, 80 k-points, bands at 42 k-points, spin-polarised): 97 s to 2.1 min each on 16 vCPUs (AMD EPYC), summing to 5.4 min.", "r²SCAN single point with band energies, with its SCF unconverged (38 atoms, 80 k-points, bands at 42 k-points, spin-polarised): 13 min on 16 vCPUs (AMD EPYC).", "Together these used 36 vCPU-hours."]}}